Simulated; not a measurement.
{"series": "A free film of α-PbO₂-type (Pbcn) TiO2 with (100) faces, at its crystal's own lattice, bare", "what_changes": "the thickness", "about": "These values are gathered from the members' own records, and the series may have further members that aren't given here. A pair of members is compared in the methods that have both. The methods disagree on it if two put it in opposite orders, each by more than any stated margin, and it's otherwise too close to tell if one is within that margin. Signs are counted likewise. A percentage is null where the mean size is within the margin. Agreement between methods doesn't show that they're right.", "quantities": [{"quantity": "the mean surface energy of its two faces, in J/m²", "methods_and_checks": ["Single points, in VASP unless another code is named, on r²SCAN+rVV10 structures that the learned potential PET-MAD searched, at 0 K with static nuclei. One-shot HSE06 is HSE06's energy and levels on r²SCAN+rVV10's orbitals, without self-consistency. r²SCAN+rVV10's bare surface energies, as means over Wulff shapes, against 17 measured on oxides, nearly all by calorimetry on powders: 28% off on average (our mark is 25%), and 7 are too large in size; the changes between them are 79% off (mark 50%), and 37 of 49 go the right way. This missed our marks. The measurements disagree too: monoclinic ZrO2 has 3.45 J/m² by its heat of solution (Radha et al., 2009), and 1.93 by that of adsorbing water (Drazin and Castro, 2015). r²SCAN+rVV10's shifts of the outer atoms, against 18 from diffraction on TiO2, Al2O3, MgO and ZnO: 64% off on average (our mark is 40%), and 12 are too large in size; 16 of 18 have the right sign. This missed our marks. A search with twice the effort, from another seed, found a lower form, by over 0.02 J/m², in 0 of 40 bare films that keep their phase. The largest gain was 0.00 J/m², or 0% of their mean surface energy. The records give the forms so found, but a film with no such start may have missed as much."], "members": [{"member": "2 layers", "note": "It narrowly fails our marks, and is counted as having left its phase, though it may only be a distorted form of that."}, {"member": "4 layers", "r²SCAN+rVV10": 1.711, "r²SCAN": 1.468, "PBEsol": 1.289, "LDA": 1.502, "one-shot HSE06": 1.271, "HSE06": 1.277}, {"member": "5 layers", "r²SCAN+rVV10": 1.722, "r²SCAN": 1.476, "PBEsol": 1.298, "LDA": 1.511, "one-shot HSE06": 1.281, "HSE06": 1.286}, {"member": "6 layers", "r²SCAN+rVV10": 1.725, "r²SCAN": 1.478, "PBEsol": 1.299, "LDA": 1.511, "one-shot HSE06": 1.283}, {"member": "8 layers", "r²SCAN+rVV10": 1.725, "r²SCAN": 1.476, "PBEsol": 1.298, "LDA": 1.513, "one-shot HSE06": 1.281}, {"member": "10 layers", "r²SCAN+rVV10": 1.725, "r²SCAN": 1.476, "PBEsol": 1.298, "LDA": 1.51, "one-shot HSE06": 1.28}], "agreement": {"margin": 0.02, "all methods": {"on_each_member's_sign": {"agree": 5, "disagree": 0}, "on_each_pair's_order": {"agree": 0, "disagree": 0, "too_close_to_tell": 10}}, "r²SCAN against r²SCAN+rVV10": {"on_each_member's_sign": {"agree": 5, "disagree": 0}, "on_each_pair's_order": {"agree": 0, "disagree": 0, "too_close_to_tell": 10}, "mean_difference": -0.247, "mean_absolute_difference_as_percent_of_the_mean_size": 14.3, "mean_absolute_difference_in_changes_between_members_as_percent_of_their_mean_size": null}, "PBEsol against r²SCAN+rVV10": {"on_each_member's_sign": {"agree": 5, "disagree": 0}, "on_each_pair's_order": {"agree": 0, "disagree": 0, "too_close_to_tell": 10}, "mean_difference": -0.425, "mean_absolute_difference_as_percent_of_the_mean_size": 24.7, "mean_absolute_difference_in_changes_between_members_as_percent_of_their_mean_size": null}, "LDA against r²SCAN+rVV10": {"on_each_member's_sign": {"agree": 5, "disagree": 0}, "on_each_pair's_order": {"agree": 0, "disagree": 0, "too_close_to_tell": 10}, "mean_difference": -0.212, "mean_absolute_difference_as_percent_of_the_mean_size": 12.3, "mean_absolute_difference_in_changes_between_members_as_percent_of_their_mean_size": null}, "one-shot HSE06 against r²SCAN+rVV10": {"on_each_member's_sign": {"agree": 5, "disagree": 0}, "on_each_pair's_order": {"agree": 0, "disagree": 0, "too_close_to_tell": 10}, "mean_difference": -0.442, "mean_absolute_difference_as_percent_of_the_mean_size": 25.7, "mean_absolute_difference_in_changes_between_members_as_percent_of_their_mean_size": null}, "HSE06 against r²SCAN+rVV10": {"on_each_member's_sign": {"agree": 2, "disagree": 0}, "on_each_pair's_order": {"agree": 0, "disagree": 0, "too_close_to_tell": 1}, "mean_difference": -0.435, "mean_absolute_difference_as_percent_of_the_mean_size": 25.3, "mean_absolute_difference_in_changes_between_members_as_percent_of_their_mean_size": null}}}, {"quantity": "the film's energy over the compound's usual crystal, in meV per cation", "methods_and_checks": ["Single points, in VASP unless another code is named, on r²SCAN+rVV10 structures that the learned potential PET-MAD searched, at 0 K with static nuclei. One-shot HSE06 is HSE06's energy and levels on r²SCAN+rVV10's orbitals, without self-consistency. r²SCAN+rVV10's bare surface energies, as means over Wulff shapes, against 17 measured on oxides, nearly all by calorimetry on powders: 28% off on average (our mark is 25%), and 7 are too large in size; the changes between them are 79% off (mark 50%), and 37 of 49 go the right way. This missed our marks. The measurements disagree too: monoclinic ZrO2 has 3.45 J/m² by its heat of solution (Radha et al., 2009), and 1.93 by that of adsorbing water (Drazin and Castro, 2015). r²SCAN+rVV10's shifts of the outer atoms, against 18 from diffraction on TiO2, Al2O3, MgO and ZnO: 64% off on average (our mark is 40%), and 12 are too large in size; 16 of 18 have the right sign. This missed our marks. A search with twice the effort, from another seed, found a lower form, by over 0.02 J/m², in 0 of 40 bare films that keep their phase. The largest gain was 0.00 J/m², or 0% of their mean surface energy. The records give the forms so found, but a film with no such start may have missed as much."], "members": [{"member": "2 layers", "note": "It narrowly fails our marks, and is counted as having left its phase, though it may only be a distorted form of that.", "r²SCAN+rVV10": 1307.5, "r²SCAN": 1126.6, "PBEsol": 981.3, "LDA": 1157.5, "one-shot HSE06": 970.3, "HSE06": 979.0}, {"member": "4 layers", "r²SCAN+rVV10": 690.6, "r²SCAN": 595.5, "PBEsol": 517.0, "LDA": 601.1, "one-shot HSE06": 524.0, "HSE06": 528.4}, {"member": "5 layers", "r²SCAN+rVV10": 550.6, "r²SCAN": 475.2, "PBEsol": 412.0, "LDA": 478.3, "one-shot HSE06": 420.7, "HSE06": 424.5}, {"member": "6 layers", "r²SCAN+rVV10": 455.3, "r²SCAN": 393.4, "PBEsol": 340.0, "LDA": 394.0, "one-shot HSE06": 349.6}, {"member": "8 layers", "r²SCAN+rVV10": 334.8, "r²SCAN": 289.7, "PBEsol": 249.0, "LDA": 288.8, "one-shot HSE06": 259.7}, {"member": "10 layers", "r²SCAN+rVV10": 262.5, "r²SCAN": 228.0, "PBEsol": 194.5, "LDA": 224.8, "one-shot HSE06": 205.8}], "agreement": {"margin": 3.0, "all methods": {"on_each_member's_sign": {"agree": 6, "disagree": 0}, "on_each_pair's_order": {"agree": 15, "disagree": 0}}, "r²SCAN against r²SCAN+rVV10": {"on_each_member's_sign": {"agree": 6, "disagree": 0}, "on_each_pair's_order": {"agree": 15, "disagree": 0}, "mean_difference": -82.2, "mean_absolute_difference_as_percent_of_the_mean_size": 13.7, "mean_absolute_difference_in_changes_between_members_as_percent_of_their_mean_size": 14.0}, "PBEsol against r²SCAN+rVV10": {"on_each_member's_sign": {"agree": 6, "disagree": 0}, "on_each_pair's_order": {"agree": 15, "disagree": 0}, "mean_difference": -151.0, "mean_absolute_difference_as_percent_of_the_mean_size": 25.2, "mean_absolute_difference_in_changes_between_members_as_percent_of_their_mean_size": 24.7}, "LDA against r²SCAN+rVV10": {"on_each_member's_sign": {"agree": 6, "disagree": 0}, "on_each_pair's_order": {"agree": 15, "disagree": 0}, "mean_difference": -76.1, "mean_absolute_difference_as_percent_of_the_mean_size": 12.7, "mean_absolute_difference_in_changes_between_members_as_percent_of_their_mean_size": 11.0}, "one-shot HSE06 against r²SCAN+rVV10": {"on_each_member's_sign": {"agree": 6, "disagree": 0}, "on_each_pair's_order": {"agree": 15, "disagree": 0}, "mean_difference": -145.0, "mean_absolute_difference_as_percent_of_the_mean_size": 24.2, "mean_absolute_difference_in_changes_between_members_as_percent_of_their_mean_size": 26.6}, "HSE06 against r²SCAN+rVV10": {"on_each_member's_sign": {"agree": 3, "disagree": 0}, "on_each_pair's_order": {"agree": 3, "disagree": 0}, "mean_difference": -206.0, "mean_absolute_difference_as_percent_of_the_mean_size": 24.2, "mean_absolute_difference_in_changes_between_members_as_percent_of_their_mean_size": 26.7}}}, {"quantity": "the film's gap, in eV", "methods_and_checks": ["Single points, in VASP unless another code is named, on r²SCAN+rVV10 structures that the learned potential PET-MAD searched, at 0 K with static nuclei. One-shot HSE06 is HSE06's energy and levels on r²SCAN+rVV10's orbitals, without self-consistency. The crystals' ionisation energies in HSE06, one-shot or self-consistent, against 9 from photoemission on oxides and GaN: 7% off on average (our mark is 10%), and 3 are too large in size; the changes between them are 71% off (mark 50%), and 24 of 27 go the right way. This missed our marks. A search with twice the effort, from another seed, found a lower form, by over 0.02 J/m², in 0 of 40 bare films that keep their phase. The largest gain was 0.00 J/m², or 0% of their mean surface energy. The records give the forms so found, but a film with no such start may have missed as much. One-shot gaps are wider than self-consistent ones by 10% in TiO2, 32% in CeO2, and within 5% of them in our other compounds that had both."], "members": [{"member": "2 layers", "note": "It narrowly fails our marks, and is counted as having left its phase, though it may only be a distorted form of that.", "r²SCAN+rVV10": 3.56, "one-shot HSE06": 5.13, "HSE06": 4.77}, {"member": "4 layers", "r²SCAN+rVV10": 2.85, "one-shot HSE06": 4.43, "HSE06": 4.04}, {"member": "5 layers", "r²SCAN+rVV10": 2.91, "one-shot HSE06": 4.48, "HSE06": 4.09}, {"member": "6 layers", "r²SCAN+rVV10": 2.98, "one-shot HSE06": 4.56}, {"member": "8 layers", "r²SCAN+rVV10": 3.04, "one-shot HSE06": 4.62}, {"member": "10 layers", "r²SCAN+rVV10": 3.05, "one-shot HSE06": 4.63}], "agreement": {"margin": 0.05, "all methods": {"on_each_member's_sign": {"agree": 6, "disagree": 0}, "on_each_pair's_order": {"agree": 13, "disagree": 0, "too_close_to_tell": 2}}, "one-shot HSE06 against r²SCAN+rVV10": {"on_each_member's_sign": {"agree": 6, "disagree": 0}, "on_each_pair's_order": {"agree": 13, "disagree": 0, "too_close_to_tell": 2}, "mean_difference": 1.58, "mean_absolute_difference_as_percent_of_the_mean_size": 51.4, "mean_absolute_difference_in_changes_between_members_as_percent_of_their_mean_size": 2.0}, "HSE06 against r²SCAN+rVV10": {"on_each_member's_sign": {"agree": 3, "disagree": 0}, "on_each_pair's_order": {"agree": 2, "disagree": 0, "too_close_to_tell": 1}, "mean_difference": 1.19, "mean_absolute_difference_as_percent_of_the_mean_size": 38.4, "mean_absolute_difference_in_changes_between_members_as_percent_of_their_mean_size": 4.2}}}, {"quantity": "the crystal's ionisation energy through the film's faces, as their mean, in eV", "methods_and_checks": ["Single points, in VASP unless another code is named, on r²SCAN+rVV10 structures that the learned potential PET-MAD searched, at 0 K with static nuclei. One-shot HSE06 is HSE06's energy and levels on r²SCAN+rVV10's orbitals, without self-consistency. The crystals' ionisation energies in HSE06, one-shot or self-consistent, against 9 from photoemission on oxides and GaN: 7% off on average (our mark is 10%), and 3 are too large in size; the changes between them are 71% off (mark 50%), and 24 of 27 go the right way. This missed our marks. A search with twice the effort, from another seed, found a lower form, by over 0.02 J/m², in 0 of 40 bare films that keep their phase. The largest gain was 0.00 J/m², or 0% of their mean surface energy. The records give the forms so found, but a film with no such start may have missed as much. One-shot gaps are wider than self-consistent ones by 10% in TiO2, 32% in CeO2, and within 5% of them in our other compounds that had both."], "members": [{"member": "2 layers", "note": "It narrowly fails our marks, and is counted as having left its phase, though it may only be a distorted form of that."}, {"member": "4 layers", "r²SCAN+rVV10": 8.19, "one-shot HSE06": 8.86, "HSE06": 8.94}, {"member": "5 layers", "r²SCAN+rVV10": 8.19, "one-shot HSE06": 8.86, "HSE06": 8.95}, {"member": "6 layers", "r²SCAN+rVV10": 8.17, "one-shot HSE06": 8.83}, {"member": "8 layers", "r²SCAN+rVV10": 8.16, "one-shot HSE06": 8.83}, {"member": "10 layers", "r²SCAN+rVV10": 8.15, "one-shot HSE06": 8.82}], "agreement": {"margin": 0.05, "all methods": {"on_each_member's_sign": {"agree": 5, "disagree": 0}, "on_each_pair's_order": {"agree": 0, "disagree": 0, "too_close_to_tell": 10}}, "one-shot HSE06 against r²SCAN+rVV10": {"on_each_member's_sign": {"agree": 5, "disagree": 0}, "on_each_pair's_order": {"agree": 0, "disagree": 0, "too_close_to_tell": 10}, "mean_difference": 0.668, "mean_absolute_difference_as_percent_of_the_mean_size": 8.2, "mean_absolute_difference_in_changes_between_members_as_percent_of_their_mean_size": null}, "HSE06 against r²SCAN+rVV10": {"on_each_member's_sign": {"agree": 2, "disagree": 0}, "on_each_pair's_order": {"agree": 0, "disagree": 0, "too_close_to_tell": 1}, "mean_difference": 0.755, "mean_absolute_difference_as_percent_of_the_mean_size": 9.2, "mean_absolute_difference_in_changes_between_members_as_percent_of_their_mean_size": null}}}, {"quantity": "the mean surface stress, in N/m", "methods_and_checks": ["Single points, in VASP unless another code is named, on r²SCAN+rVV10 structures that the learned potential PET-MAD searched, at 0 K with static nuclei. One-shot HSE06 is HSE06's energy and levels on r²SCAN+rVV10's orbitals, without self-consistency. It hasn't been checked against measurements. A search with twice the effort, from another seed, found a lower form, by over 0.02 J/m², in 0 of 40 bare films that keep their phase. The largest gain was 0.00 J/m², or 0% of their mean surface energy. The records give the forms so found, but a film with no such start may have missed as much."], "members": [{"member": "2 layers", "note": "It narrowly fails our marks, and is counted as having left its phase, though it may only be a distorted form of that."}, {"member": "4 layers", "r²SCAN+rVV10": -3.6}, {"member": "5 layers", "r²SCAN+rVV10": -3.54}, {"member": "6 layers", "r²SCAN+rVV10": -3.56}, {"member": "8 layers", "r²SCAN+rVV10": -3.47}, {"member": "10 layers", "r²SCAN+rVV10": -3.55}]}]}